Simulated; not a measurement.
{"formula": "AgAlS2", "space_group": "I-42d", "property": "the band gap in LAK, TASK, mTASK or HLE17, semilocal stand-ins for a hybrid", "method": {"name": "a meta-GGA made for gaps, starting from the crystal as relaxed in r²SCAN", "program": "VASP 6.6.1", "settings": {"functional": "HLE17"}, "run_in": "HLE17", "in_general": "Each meta-GGA is self-consistent on the ground state's structure and magnetic order, without spin–orbit coupling. In our tests against measured gaps, mean errors for s–p semiconductors and wide-gap insulators were: TASK +0.1 and −0.5 eV, mTASK +0.4 and +0.5, LAK −0.2 and −2.4, HLE17 −0.3 and −1.7, and r²SCAN −0.6 and −2.5. All were low for oxides with empty d shells, and TASK averaged −0.7 in oxides and fluorides. VASP gives the levels, and our own scripts find the band edges. Any check in GPAW calls Libxc through a wrapper of our own for LAK and HLE17, and makes some of its PAW files afresh.", "caveats": ["HLE17's authors scaled its exchange and correlation empirically, partly to match semiconductors' measured band gaps, and this crystal may have been among those used."]}, "values": {"band_gap_in_HLE17_in_eV": 3.01, "excess_of_the_least_direct_gap_over_the_band_gap_in_HLE17_in_eV": 0.04}, "structure": {"cell": {"a": 5.732, "c": 10.34}, "sites": [["Ag", "4a", 0, 0, 0], ["Al", "4b", 0, 0, 0.5], ["S", "8d", 0.2953, 0.25, 0.125]], "relaxed_in": "r²SCAN", "starting_structure": "a measured one from the Crystallography Open Database"}, "notes_on_the_results": {"notes": ["Band gap in HLE17, by VASP, on the structure that r²SCAN gave: 3.01 eV, indirect, from a point near k = (0.56, 0, 0) to Γ. The least direct gap is 3.05 eV, at Γ. Here k is in the reciprocal axes of the conventional cell.", "Band gap in r²SCAN itself, by our DFT code in the ground state: 2.50 eV, indirect, from a point near k = (0.57, 0, 0) to Γ."]}, "run_times": {"this_calculation": ["VASP, HLE17 ground state and band-edge search (8 atoms, 75 k-points): 1.7 min on 16 vCPUs (Intel Xeon)."]}}